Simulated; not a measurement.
{"formula": "SrAg2SnSe2S2", "space_group": "C2", "property": "spin–orbit splittings at the band edges", "method": {"name": "r²SCAN with spin–orbit coupling", "program": "dft", "known_error": "In our tests on 11 semiconductors with no atom heavier than tellurium, r²SCAN's split-off energies were typically 5% under the measured ones (in Carrier and Wei, arXiv:cond-mat/0403409), while its gaps are usually too narrow, and its spin splittings have had only one test against measurement (Sakano et al., arXiv:1205.3005)."}, "notes": ["The bands, and so the gap, were made self-consistent with spin–orbit coupling, with no atom moved.", "Coordinates of k are in the reciprocal axes of the conventional cell.", "The remaining notes are on the crystal's structure and ground state.", "r²SCAN+rVV10 puts Cu's and Ag's filled d levels too high, so such a compound's gap is typically 0.6 to 1.1 eV too narrow, and can close."], "caution": "Some of these results are doubtful; see the notes after them.", "structure": {"cell": {"a": 10.554, "b": 7.187, "c": 7.034, "beta": 131.59}, "sites": [["Ag", "4c", 0.1876, 0, 0.1737], ["Sr", "2a", 0, 0.4975, 0], ["Sn", "2b", 0, 0.0155, 0.5], ["Se", "4c", 0.1779, 0.803, 0.4721], ["S", "4c", 0.1775, 0.2027, 0.8786]], "relaxed_in": "r²SCAN+rVV10", "starting_structure": "a calculated one from the Open Quantum Materials Database"}, "values": {"r²SCAN_gap_without_the_coupling_eV": 0.35, "r²SCAN_gap_with_the_coupling_eV": 0.34, "valence_top_at": "zone-boundary point k = (1, 0, 0)", "conduction_bottom_at": "Γ", "valence_spin_splitting_meV": 0, "valence_spin_splitting_coefficient_α_eV_Å": "under 0.05", "conduction_spin_splitting_meV": 0, "conduction_spin_splitting_coefficient_α_eV_Å": 0.18}, "ground_state": {"method": "r²SCAN+rVV10", "program": "dft", "energy_above_hull_meV_per_atom": 25, "magnetic_order": "none"}, "notes_on_the_results": {"notes": ["r²SCAN's gap with the coupling, 0.34 eV, is well under HSE06's with spin–orbit coupling, 0.81, which can make the spin splittings many times too large.", "Without the coupling, neither edge is a threefold level that lies clear of the other bands, so no split-off energy is given.", "Spins at the valence edge: the band's two branches lie within 1 meV of each other. Near the zone-boundary point k = (1, 0, 0) they have no splitting that is linear in k, or one with a coefficient under 0.05 eV Å. The fit gives about 0.023, which is too small to be resolved here.", "Spins at the conduction edge: the band's two branches lie within 1 meV of each other. Near Γ they part by 2αk, with a linear coefficient α of 0.18 eV Å along [1 0 −3], 0.11 roughly along [2 0 3], and next to nothing at right angles to both. The spins circle round the point at right angles to k, in Rashba's pattern. Their component along any one axis makes up at most 73% of their squared length, with each direction of k weighted by its splitting squared. Rashba's pattern makes up 92% of the spins' squared length, with the same weights."]}, "run_times": {"this_property": ["r²SCAN single point, 2 runs (8 atoms): 13 s (60 k-points) and 22 s (192 k-points) on 4 vCPUs (AMD EPYC).", "r²SCAN single point with band energies (8 atoms, 108 k-points, bands at 164 k-points): 14 s on 16 vCPUs (AMD EPYC).", "r²SCAN single point with band energies (8 atoms, 108 k-points, bands at 10 k-points): 20 s on 4 vCPUs (AMD EPYC).", "r²SCAN+SOC single point with band energies (8 atoms, 72 k-points, with a search for the band edges over many further k-points): 39 s on 16 vCPUs (AMD EPYC).", "Together these used 18 vCPU-minutes."]}}